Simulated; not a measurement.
{"formula": "ZnSe", "space_group": "F-43m", "property": "a dopant's or impurity's charge states, levels and formation energy", "of": {"defect": "O on Se's site"}, "series": ["Guests on Se's site in ZnSe (F-43m)", "O on Se's site in different crystals"], "results": {"r²SCAN": {"method": {"name": "r²SCAN supercell at one k-point, searched from several starting structures in PBEsol, corrected for its size, and set against HSE06's band edges, with the energies of the states that are stable or nearly so from a larger supercell of 128 atoms", "program": "VASP 6.6.1 for the supercells and the alignment of the band edges, and our DFT code for the host's permittivities, gap in HSE06 and competing phases, with our own scripts for the search, the relaxations and the size correction", "known_error": "As it's run here, against 16 measured levels of s and p elements on a site (12 in Si or Ge), this method was 0.09 eV off on average, or 7% of the gap (34% at worst), where guessing mid-gap is 31% off. That passed our mark. It gave no value for 2 more. The tests of the method as it's run here weren't blind: the calculation, and our rules for which values count, were refined after results on those cases had been seen, though nothing was fitted to them. Formation energies were checked only for 8 interstitial 3d metals in Si, and were 0.43 eV (16%) from measured ones on average, and mostly too low.", "formation_energies": "They are VASP's, all raised by 0.08 eV, which is our DFT code's difference from it on single points at a charge of 0, each with its own elements. That is because VASP's PAW files here are lighter."}, "values": {"host_band_gap_in_HSE06_eV": 2.42, "stable_charges": [0], "transition_levels": [], "formation_energy_with_fermi_level_at_valence_band_top_eV": {"0": 1.11, "-1": 3.76}, "formation_energy_with_fermi_level_in_mid_gap_eV": 1.11, "growth_for_these_energies": {"favours_the_defect": "most", "chemical_potentials_from_elements_at_0_K_eV": {"O": -1.58, "Se": 0.0}, "in_equilibrium_with": ["solid ZnO from the Materials Project"]}}, "bader_charges": {"method": "Bader's partition of r²SCAN's density in our DFT code, on VASP's structures and spins, in units of e. They are usually much smaller than formal charges.", "by_the_cell's_charge": {"0": {"guest": -1.26, "atom_that_it_replaces": -0.84, "nearest_neighbours": [{"element": "Zn", "count": 4, "mean_charge": 0.96, "in_the_perfect_crystal": 0.84}]}}}, "second_code": {"method": "Our DFT code repeated the stable states in r²SCAN as single points on VASP's structures and spins, with its own PAW files and its own energies of the elements. It then searched each for a lower electronic state, with the spin free and the atoms held. The structures, the band edges, any change in a larger supercell and any hydrogen-like estimate are taken from the first calculation, so those aren't checked.", "formation_energy_from_the_elements_in_mid_gap": {"VASP_eV": -0.55, "dft_eV": -0.47, "difference_as_percent": 15.1}, "search_by_charge": {"0": "It found no state more than 0.05 eV lower."}}}, "HSE06": {"method": {"name": "HSE06 supercell at one k-point, with the atoms relaxed from where r²SCAN left them after a search in PBEsol, and corrected for its size, with r²SCAN's changes of energy in a larger supercell of 128 atoms", "program": "Our DFT code, after the semilocal runs in VASP 6.6.1, with our own scripts for the search, the relaxations and the size correction", "known_error": "As it's run here, against 18 measured levels of s and p elements on a site (13 in Si or Ge), this method was 0.08 eV off on average, or 9% of the gap (36% at worst), and mostly too high, where guessing mid-gap is 32% off. That passed our mark. The tests of the method as it's run here weren't blind: the calculation, and our rules for which values count, were refined after results on those cases had been seen, though nothing was fitted to them."}, "values": {"host_band_gap_eV": 2.42, "stable_charges": [0], "transition_levels": []}}, "DD-RSH-CAM": {"method": {"name": "DD-RSH-CAM supercell at one k-point, with the atoms relaxed from where r²SCAN left them after a search in PBEsol, and corrected for its size, with r²SCAN's changes of energy in a larger supercell of 128 atoms", "program": "Our DFT code, after the semilocal runs in VASP 6.6.1, with our own scripts for the search, the relaxations and the size correction", "known_error": "As it's run here, against 16 measured levels of s and p elements on a site (13 in Si or Ge), this method was 0.10 eV off on average, or 10% of the gap (42% at worst), and mostly too high, where guessing mid-gap is 31% off. That passed our mark. It gave no value for 2 more. The tests of the method as it's run here weren't blind: the calculation, and our rules for which values count, were refined after results on those cases had been seen, though nothing was fitted to them."}, "values": {"host_band_gap_eV": 3.08, "stable_charges": [0], "transition_levels": []}}}, "agreement": "The functionals r²SCAN, HSE06 and DD-RSH-CAM agree that this defect stays neutral, with no donor or acceptor level. These results aren't independent: the hybrids start from r²SCAN's structures and spins, or from each other's, and try no other charge, and r²SCAN takes HSE06's band edges.", "formation_energy_from_the_elements_in_mid_gap": {"about": "The guest comes from its element at 0 K, and any atom that it replaces returns to its own, so no compound limits their chemical potentials. The Fermi level is in the middle of HSE06's gap, and each method has its own lowest charge there. The elements have r²SCAN's structures and magnetic orders in each method, but for weak moments and moves worth under 0.05 eV, and any change that r²SCAN found in a larger supercell is added in each. Unless it's noted otherwise, the r²SCAN and rev-vdW-DF2 values are VASP's, shifted by our DFT code's difference from it on single points in r²SCAN. The HSE06 value comes from the same code and supercells as its levels, with no dispersion forces. The rev-vdW-DF2 value comes from single points in VASP on r²SCAN's structures and spins, at each charge within 0.5 eV of the lowest in r²SCAN. HSE06's and rev-vdW-DF2's formation energies haven't been checked against measurements.", "r²SCAN": {"program": "VASP, shifted towards our DFT code", "charge": 0, "energy_eV": -0.47}, "HSE06": {"program": "our DFT code", "charge": 0, "energy_eV": -0.39, "by_charge_with_fermi_level_at_valence_band_top_eV": {"0": -0.39}}, "rev-vdW-DF2": {"program": "VASP, shifted towards our DFT code", "charge": 0, "energy_eV": -0.9}, "agreement": {"on_the_sign": "they agree", "spread_eV": 0.51, "spread_as_percent_of_the_mean_size": 87}}, "explaining_quantities": {"about": "These are for the first supercell, and the charges that came out stable, except those whose energy is only an estimate. Each functional relaxes from the last one's structure, and stops once it's predicted to gain under 8 meV more (16 in r²SCAN, after its first step), so distances may be a few hundredths of an Å off its own minimum, or still the last one's. One k-point can split bonds that should be equal, by as much as 6% for a soft centre in a narrow gap, and so a splitting of that size doesn't show a real distortion. A guest's move off its site may be false too. Orbitals are Kohn–Sham ones at the supercell's one k-point, which misses the band edges, and count from that functional's own valence-band top with no correction for the cell's charge, so they aren't transition levels. The nearest atoms needn't all be bonded.", "host_band_edges_on_r²SCAN's_structure_with_the_mean_potentials_aligned": {"r²SCAN": {"valence_band_top_eV": 0.0, "conduction_band_bottom_eV": 1.87}, "HSE06": {"valence_band_top_eV": -0.34, "conduction_band_bottom_eV": 2.08}}, "host_static_permittivity_in_r²SCAN_principal_values": [9.5, 9.5, 9.5], "r²SCAN": {"moments_and_shares": "within VASP's atomic spheres", "nearest_atoms_of_the_replaced_atom_Å": {"Zn": [2.45, 2.45, 2.46, 2.46]}, "by_charge": {"0": {"no_atom_moved_in_this_functional": true, "nearest_atoms_Å": {"Zn": [2.08, 2.08, 2.1, 2.1]}, "guest_off_its_site_Å": 0.0, "largest_move_of_a_host_atom_Å": 0.37, "the_cell's_moment_μB": 0, "highest_filled_orbital": {"eV": -0.09, "percent_on_the_guest": 1}, "lowest_empty_orbital": {"eV": 2.16, "percent_on_the_guest": 8}}}}, "HSE06": {"moments_and_shares": "Hirshfeld's and Voronoi's, in our DFT code", "nearest_atoms_of_the_replaced_atom_Å": {"Zn": [2.45, 2.45, 2.46, 2.46]}, "by_charge": {"0": {"no_atom_moved_in_this_functional": true, "nearest_atoms_Å": {"Zn": [2.08, 2.08, 2.1, 2.1]}, "guest_off_its_site_Å": 0.0, "largest_move_of_a_host_atom_Å": 0.37, "the_cell's_moment_μB": 0, "highest_filled_orbital": {"eV": -0.12, "percent_on_the_guest": 0}, "lowest_empty_orbital": {"eV": 2.81, "percent_on_the_guest": 10}}}}, "DD-RSH-CAM": {"moments_and_shares": "Hirshfeld's and Voronoi's, in our DFT code", "nearest_atoms_of_the_replaced_atom_Å": {"Zn": [2.45, 2.45, 2.46, 2.46]}, "by_charge": {"0": {"nearest_atoms_Å": {"Zn": [2.07, 2.07, 2.08, 2.09]}, "guest_off_its_site_Å": 0.01, "largest_move_of_a_host_atom_Å": 0.38, "the_cell's_moment_μB": 0, "highest_filled_orbital": {"eV": -0.12, "percent_on_the_guest": 0}, "lowest_empty_orbital": {"eV": 3.37, "percent_on_the_guest": 10}}}}}, "structure": {"host": {"relaxed_in": "r²SCAN", "relaxed_by": "our DFT code", "cell": {"a": 5.667}, "sites": [["Zn", "4a", 0, 0, 0], ["Se", "4c", 0.25, 0.25, 0.25]], "starting_structure": "a measured one from the Crystallography Open Database"}, "defect_in_r²SCAN": {"supercell_vectors_Å": [[-8.5, 0.0, 8.5], [0.0, 8.5, 8.5], [-8.5, 8.5, 0.0]], "the_16_nearest_atoms_from_the_guest_by_charge_Å": {"0": [["Zn", -1.2, -1.2, -1.21], ["Zn", 1.21, -1.2, 1.2], ["Zn", -1.21, 1.22, 1.21], ["Zn", 1.21, 1.21, -1.22], ["Se", 0.01, -2.78, 2.78], ["Se", -2.78, -2.78, -0.02], ["Se", 2.78, -0.01, 2.77], ["Se", -2.78, 0.01, 2.78], ["Se", -2.78, -0.01, -2.78], ["Se", -2.78, 2.78, 0.01], ["Se", -0.01, 2.78, 2.78], ["Se", 2.78, -2.78, 0.01], ["Se", 2.78, 2.78, -0.02], ["Se", -0.01, -2.78, -2.78], ["Se", 0.02, 2.78, -2.78], ["Se", 2.79, 0.02, -2.79]]}}}, "notes": {"on all the methods": ["Charges from +2 to −2 were calculated, in a supercell of 54 atoms whose images lie 12.0 Å apart. There, at one mean-value k-point, away from Γ, VASP relaxed 41 defect structures with PBEsol, and then, with r²SCAN, the best at each charge that the defect held. A relaxation stops, often at its first step in the second functional, once it is predicted to gain under 4 meV more in the first or 8 meV in the second (16 after its first step), and that gain is counted. One that runs out of steps may have up to 50 meV left. The size correction (after Kumagai and Oba) uses a static permittivity of 9.5. Of the structures in PBEsol, 24 began from random distortions, at charges of 0 and −1. Where PBEsol left other forms near the best there, the lowest few were relaxed in r²SCAN too. That stage found no clearly lower state that is counted.", "An electron that might trap itself beside it wasn't sought.", "Only the nearest neighbours are listed, so longer bonds may be left out.", "Every value leaves out spin–orbit coupling, which in r²SCAN narrows the host's gap by 0.12 eV (7%).", "The host was relaxed with its symmetry kept. On a coarser k-mesh that both codes took, VASP's gap with the supercell's PAW files differs from our DFT code's in HSE06 by −0.020 eV (−0.8%), and in DD-RSH-CAM by −0.033 eV (−1.1%).", "DD-RSH-CAM's share of exact exchange comes from the electronic permittivity in r²SCAN, and wasn't made self-consistent. Fitted to the screening in the random-phase approximation on r²SCAN's bands, its inverse range is 1.23 Å⁻¹.", "The search can still miss a lower structure. In 91 settled defects of a random sample, twelve further random starting structures at each charge that they held lowered the least energy at some Fermi level by over 0.1 eV in 11, in r²SCAN's first supercell. The median of those falls was 0.4 eV (17% of the gap), and the largest 1.9 eV. Counting unstable charges too, 27 of 424 states fell by over 0.1 eV. This record's values include no such further random structures.", "To scale any error here, 0.1 eV is 4.1% of this crystal's gap in HSE06. The tests and other runs of ours that the methods' notes cite mostly used earlier builds of the programs."], "on r²SCAN": ["Aligned by the mean electrostatic potential, HSE06's valence-band top lies 0.34 eV below r²SCAN's, and its conduction-band bottom 0.21 eV above r²SCAN's, whose gap is 1.87 eV with the supercell's settings. Unless it is said below, a deep level stays put while those edges move, so its depth changes by that edge's shift.", "With r²SCAN, VASP also relaxed the states that are stable or nearly so in a larger supercell, of 128 atoms whose images lie 16.0 Å apart, and corrected them likewise. That changed their energies by −0.12 eV at 0 and −0.09 eV at −1. The results include those changes, while the structures are the first cell's. Any other charge takes the change of the nearest one that was repeated. Counting from the valence-band top, the first cell alone gave no level in the gap. A still larger cell might move the formation energy by up to as much again, either way.", "The defect is neutral at every Fermi level, with no level in the gap. No negative state was found to be stable in the gap (though the crossing (0/−1) lies only 0.22 eV inside the conduction band).", "At a charge of 0, it has 4 Zn at 2.09 Å, where Se had 4 Zn at 2.45 Å.", "These numbers aren't settled, and are only for information. With the Fermi level at the valence-band top, the formation energy came out at 7.25 eV at a charge of −2.", "With the Fermi level at the valence-band top, the formation energy is 2.62 eV at a charge of +2. By these runs that charge is never stable, and in a larger cell the defect may not keep it.", "O₂ is taken as no richer than at 1000 K and 1 bar, and all else is at 0 K.", "HSE06 often makes so wide a gap too narrow, by a few tenths of an eV or, in the widest, by over 2 eV, so levels may lie further from one edge or both than is given, and one just inside the true gap may be missed. The edges' error also passes into the formation energies of charged states, and of those with a shallow or localised carrier.", "The chemical potentials rest on energies at 0 K in r²SCAN, by our DFT code, of the elements, the host and any competing phases, each relaxed within its symmetry and searched for lower magnetic states in small cells. Those phases were picked from lists of known and predicted crystals by earlier calculations and learned potentials' estimates, so one may have been missed. Unmeasured cells that seem to be only the host with a little of the guest weren't counted.", "The formation energy depends only on the difference between the two chemical potentials, and other pairs may give the same."], "on HSE06": ["Our DFT code then relaxed the perfect cell and four of the defect's structures in HSE06, on the same lattice. The perfect cell's atoms hardly moved. The valence-band top is the perfect cell's highest level, moved by HSE06's step from its k-point to the true top, and the gap of 2.4 eV is HSE06's by our DFT code.", "At each structure's end our DFT code searched for a lower electronic state, with the net spin free. The atoms were held in that search, so it can miss a state that is lower only once they have moved. For the states that count it found none more than 0.03 eV lower.", "With r²SCAN, VASP also relaxed the states that are stable or nearly so in a larger supercell, of 128 atoms whose images lie 16.0 Å apart, and corrected them likewise. That changed their energies by −0.12 eV at 0 and −0.09 eV at −1. HSE06 wasn't run in that cell, and its energies at those charges are given the same changes. Any other charge takes the change of the nearest one that was repeated.", "The defect is neutral at every Fermi level, with no level found in the gap. No positive state was found to be stable in the gap. No negative state was found to be stable in the gap (though the crossing (0/−1) lies only 0.37 eV inside the conduction band).", "Counting from the valence-band top, the study from r²SCAN's energies, in the same gap, has no level in the gap.", "At a charge of 0, it has 4 Zn at 2.09 Å, where Se had 4 Zn at 2.45 Å.", "The defect's own relaxation in HSE06 gained 0.01 eV at +2, 0.00 eV at 0, 0.00 eV at −1 and 0.01 eV at −2.", "HSE06 often makes so wide a gap too narrow, by a few tenths of an eV or, in the widest, by over 2 eV, so levels may lie further from one edge or both than is given, and one just inside the true gap may be missed."], "on DD-RSH-CAM": ["Our DFT code then relaxed the perfect cell and four of the defect's structures in DD-RSH-CAM, on the same lattice. The perfect cell's atoms hardly moved. The valence-band top is the perfect cell's highest level, moved by DD-RSH-CAM's step from its k-point to the true top, and the gap of 3.1 eV is DD-RSH-CAM's by our DFT code. DD-RSH-CAM's share of exact exchange falls from 100% at short range to 16% at long range, which is the inverse of the crystal's electronic permittivity, and is half way between at 0.4 Å.", "At each structure's end our DFT code searched for a lower electronic state, with the net spin free. The atoms were held in that search, so it can miss a state that is lower only once they have moved. For the states that count it found none more than 0.03 eV lower.", "With r²SCAN, VASP also relaxed the states that are stable or nearly so in a larger supercell, of 128 atoms whose images lie 16.0 Å apart, and corrected them likewise. That changed their energies by −0.12 eV at 0 and −0.09 eV at −1. DD-RSH-CAM wasn't run in that cell, and its energies at those charges are given the same changes. Any other charge takes the change of the nearest one that was repeated.", "The defect is neutral at every Fermi level, with no level found in the gap. No positive state was found to be stable in the gap (though the crossing (+2/0) lies only 0.46 eV inside the valence band). No negative state was found to be stable in the gap (though the crossing (0/−1) lies only 0.09 eV inside the conduction band).", "Counting from the valence-band top, the study from r²SCAN's energies, in HSE06's gap of 2.4 eV, has no level in the gap.", "At a charge of 0, it has 4 Zn at 2.08 Å, where Se had 4 Zn at 2.45 Å.", "The defect's own relaxation in DD-RSH-CAM gained 0.05 eV at +2, 0.02 eV at 0, 0.03 eV at −1 and 0.04 eV at −2."]}, "run_times": ["HSE06 single point, with a search for lower states, in our DFT code (54 atoms): 13 s on one H200.", "HSE06 relaxation, with a search for lower states, in our DFT code (54 atoms): 12 s on one H200.", "HSE06 band edges of the host in our DFT code (2 atoms): 28 s on 16 vCPUs (Intel Xeon).", "HSE06 relaxation, with a search for lower states, in our DFT code, 4 runs (54 atoms): 472 to 756 s each on 8 vCPUs (AMD EPYC).", "DD-RSH-CAM single point, with a search for lower states, in our DFT code (54 atoms): 20 s on one H200.", "DD-RSH-CAM relaxation, with a search for lower states, in our DFT code (54 atoms): 12 s on one H200.", "DD-RSH-CAM band edges of the host in our DFT code (2 atoms): 38 s on 16 vCPUs (Intel Xeon).", "DD-RSH-CAM relaxation, with a search for lower states, in our DFT code, 4 runs (54 atoms): 628 to 2,307 s each on 8 vCPUs (AMD EPYC, Intel Xeon).", "HSE06 single point of a reference in our DFT code, 2 runs (2 to 3 atoms): 10 to 26 s each on 8 vCPUs (AMD EPYC).", "r²SCAN single point, with a search for lower states, in our DFT code, 2 runs (54 atoms): 57 to 63 s each on 8 vCPUs (AMD EPYC).", "r²SCAN single point of a reference in our DFT code, 2 runs (2 to 3 atoms): 4 to 9 s each on 8 vCPUs (AMD EPYC)."]}